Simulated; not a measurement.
{"fragment": "PF3", "formula": "PF3", "covered_by": "P*, 8 in the cell, or 5.1 a nm²", "face": "Rh(111)", "about": "Part of a network of reactions for the thermal atomic layer deposition of Rh on itself. The slab was cut from the crystal at rev-vdW-DF2's lattice (a = 3.811 Å), and is 6.6 Å thick, with its lowest 50% of atoms held. In rev-vdW-DF2's tests of this slab with Cl, CO and an adatom, a finer k-mesh than the energies' moved an energy of adsorption by up to 0.01 eV (0.6%), a wider cell (where the site was the same) by 0.04 eV (2.1%), and more held layers by 0.06 eV (3.0%), where the percentages are of those energies' mean size. The clean slab has no moment in rev-vdW-DF2, but r²SCAN+rVV10 has a magnetic state that is 3 meV an atom lower, which isn't used.", "method": "Plane-wave PAW DFT in our DFT code. rev-vdW-DF2 made the structures and vibrations, from starts that learned potentials proposed, and r²SCAN+rVV10, optB88-vdW and RPBE are single points on those structures. optB88-vdW is close kin to rev-vdW-DF2, so their agreement shows little. RPBE has no dispersion, so it binds large fragments too weakly, to the slab and to each other. A star marks what is adsorbed. Energies are electronic, with no zero-point energy unless they say so. PET-MAD ran with D3 dispersion. The slab is Rh100, with its lowest 50 atoms held, in a cell of 1.57 nm² by 22.5 Å, with a dipole correction. Its k-mesh is 2×2 shifted for structures and 3×3 for energies, which are extrapolated from a Gaussian smearing of 0.2 eV. Each energy had a search for lower electronic states. rev-vdW-DF2's also tested for a magnet, and the other methods have spin only where it found one. In a bond or a structure the slab's atoms are marked (s) and the layer's (l), and z is from the slab's highest atom under the layer alone. Atoms count as bonded within 1.22 times the sum of their covalent radii plus 0.1 Å, and hollows of different stacking aren't told apart. Wavenumbers are with the slab held still, so by the reduced mass the stretch of a bond to one of its atoms is too low, by up to about half where that atom is much the lighter. The layer is held still too, so the stretch of a heavy atom's bond to one of its light atoms can be several times too low. The layer serves as the surface. Its atoms stay near their places in the lowest arrangement found in which all touch the slab, and none of the slab's moves by over about 1.8 Å. Each energy is taken against that layer alone. Whatever the equation names is added to the whole layer. Whether such a layer would form, or last at a process's temperature, isn't tested here.", "the_layer_alone_in_rev-vdW-DF2": {"copies_by_their_bonds": {"P to 3 Rh": 8}}, "known_errors": ["Against 9 binding energies of H, O and small molecules on Ru, Rh and Ir, derived from measurements, the mean absolute error was 0.33 eV (29% of the mean size) in rev-vdW-DF2, 0.49 (43%) in r²SCAN+rVV10, 0.33 (29%) in optB88-vdW and 0.29 (25%) in RPBE. In rev-vdW-DF2, all of them were too strong. RPBE's error is mostly that of NH₃ and two alkanes, which it binds too weakly or not at all. In rev-vdW-DF2, 7 differences between them of over 0.2 eV (0.61 on average) were 25% off, and 100% had the right sign. So rev-vdW-DF2 missed our pass mark (0.2 eV and 25%, with differences under 50% off and 85% right in sign). Trends between faces are barely tested. No measured case had a halogen, a precursor or a large ligand, or was on Mo or a compound.", "That check is of clean faces. Among spectators only two values were checked, water's binding among O on Ru and CO's barrier to burning among O on Rh (with 0.44 of a layer, against the measured 0.5), and the mean absolute error was 0.18 eV (20% of the mean size) in rev-vdW-DF2, 0.33 (37%) in r²SCAN+rVV10, 0.18 (21%) in optB88-vdW and 0.27 (30%) in RPBE. These are too few for a pass.", "A lower arrangement may exist. A fragment that is no step's reactant has seldom had such a start.", "Of 161 random states and tops on covered faces, a search twice as long from another seed found one lower by over 0.1 eV for 29 (18%), by 1.12 eV at most, and only a higher one for 25. It found one for 1 of the 2 that had none.", "In 14 random cases with no spin in the narrower cells, VASP's r²SCAN+rVV10 gave the saddles' heights over their two ends within 0.008 eV of this program's on average (1.0% of their mean size), and 0.04 eV at worst."], "search": "The learned potential PET-MAD relaxed 112 starts, and then 64 changes to the lowest. Another learned potential relaxed the lowest again, with more starts. DFT relaxed 4 of the proposed structures.", "reaction": "PF3(g) → PF3*", "its_energy_eV": {"covered": {"rev-vdW-DF2": -1.45, "r²SCAN+rVV10": -1.86, "optB88-vdW": -1.45, "RPBE": -0.64, "range": "1.22 eV, 90% of their mean size (0.41 eV without RPBE)", "signs": "agree"}, "clean": {"rev-vdW-DF2": -1.81, "r²SCAN+rVV10": -2.28, "optB88-vdW": -1.81, "RPBE": -1.2}}, "rise_from_the_clean_face_eV": {"rev-vdW-DF2": 0.36, "r²SCAN+rVV10": 0.41, "optB88-vdW": 0.36, "RPBE": 0.56, "range": "0.20 eV, 47% of their mean size (0.05 eV without RPBE)", "signs": "agree"}, "in_rev-vdW-DF2": {"bonded": "P to 1 Rh", "bonded_on_the_clean_face": "P to 1 Rh", "bonds_to_the_slab_Å": {"P2–Rh(s)": [2.16]}, "own_bonds_Å": {"F1–P2": 1.58, "P2–F3": 1.58, "P2–F4": 1.58}, "bader_charge_e": 0.05, "bader_charges_e": {"F1": -0.8, "P2": 2.46, "F3": -0.8, "F4": -0.81}, "work_function_eV": {"the_layer_alone": 5.33, "with_it": 5.38}, "wavenumbers_cm-1": "43 59 79 182 188 201 346 360 492 801 811 815", "structure_Å": "F1 0.00 0.00 3.09; P2 -0.10 -1.29 2.19; F3 1.03 -2.14 2.90; F4 -1.32 -1.94 2.94; Rh(s) 0.01 -1.07 0.04"}, "notes": ["Some of the clean face's values are from a cell of another width."], "doubts": ["Some of these results are doubtful; see the notes after them."], "notes_on_the_results": {"doubts": ["PF3* moves an atom of the slab or the layer by 1.51 Å, so it doesn't simply lie on the face as that was cut."]}, "run_times": ["a search for a fragment's layers with the learned potential PET-MAD (133 atoms): 5,435 s on 16 vCPUs (AMD EPYC).", "anneals by molecular dynamics, and relaxations with a learned potential, and not DFT (108 atoms): 117 s on one shared H100.", "relaxations with a learned potential, and not DFT, 2 runs (108 to 112 atoms): 1 to 29 s each on one shared H100.", "rev-vdW-DF2 relaxation of a slab in our DFT code, 9 runs (108 to 112 atoms): 83 to 332 s each on 16 vCPUs (AMD EPYC, Intel Xeon).", "rev-vdW-DF2 single point on a slab in our DFT code, with a search for lower electronic states, 3 runs (108 to 112 atoms): 67 to 1,273 s each on 16 vCPUs (AMD EPYC, Intel Xeon).", "a search for a fragment's poses with the learned potential PET-MAD (112 atoms): 957 s on 16 vCPUs (AMD EPYC).", "r²SCAN+rVV10 single point on a slab in our DFT code, with a search for lower electronic states, 2 runs (108 to 112 atoms): 293 to 653 s each on 16 vCPUs (AMD EPYC, Intel Xeon).", "optB88-vdW single point on a slab in our DFT code, with a search for lower electronic states, 2 runs (108 to 112 atoms): 280 to 300 s each on 16 vCPUs (Intel Xeon).", "RPBE single point on a slab in our DFT code, with a search for lower electronic states, 2 runs (108 to 112 atoms): 57 to 139 s each on 16 vCPUs (AMD EPYC, Intel Xeon).", "rev-vdW-DF2 force constants of an adsorbate by finite differences in our DFT code (112 atoms): 1,683 s on 16 vCPUs (Intel Xeon)."]}